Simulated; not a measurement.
{"formula": "Ca2SiO4", "space_group": "P2_1/m", "property": "phonon spectrum", "method": {"name": "harmonic phonons by finite displacements in r²SCAN", "program": "Our DFT code for the forces and phonopy 4.13 for the interpolation, with our own scripts for the force constants and sums", "known_error": "In our tests of r²SCAN, 11 of 136 crystals with a measured structure had an imaginary mode, and in 7 crystals whose lowest mode was at 20i to 73i cm⁻¹, VASP's lay within 9 cm⁻¹ of it."}, "notes": ["The force constants are from frozen waves at 8 distinct wavevectors, on a superlattice that is at least 10 Å across.", "The LO–TO splitting is from Born charges and ε∞ found by perturbation theory in our DFT code with r²SCAN.", "The optical frequencies at Γ are without the shift of the longitudinal modes.", "The zone's boundary is listed only where a wave doubles the cell.", "The dispersion's lines are in the reciprocal axes of the conventional cell, and run from Γ up to the wave that doubles the primitive cell. A point with * is interpolated, which is least sure for the lowest branches, and can make a real mode imaginary. At ζ = 0 the longitudinal modes have their shift for that direction.", "A negative frequency is an imaginary one.", "Wavevectors q are in the reciprocal axes of the conventional cell.", "The remaining notes are on the crystal's structure and ground state.", "The gap in r²SCAN is typically 20 to 30% too narrow, by our tests."], "caution": "Some of these results are doubtful; see the notes after them.", "structure": {"cell": {"a": 5.363, "b": 5.573, "c": 6.421, "beta": 108.7}, "sites": [["Ca", "2e", 0.1833, 0.25, 0.0307], ["Ca", "2e", 0.2875, 0.25, 0.5707], ["Si", "2e", 0.7453, 0.25, 0.1982], ["O", "2e", 0.5482, 0.25, 0.3452], ["O", "2e", 0.5787, 0.25, 0.9368], ["O", "4f", 0.0513, 0.5217, 0.7463]], "relaxed_in": "r²SCAN", "starting_structure": "a calculated one from the Open Quantum Materials Database"}, "values": {"has_imaginary_modes": true, "most_imaginary_frequency_cm-1": -58, "most_imaginary_at": "q = (1/2, 0, 0)", "highest_frequency_cm-1": 1020, "optical_frequencies_at_gamma_cm-1": [-47, 78, 90, 137, 150, 168, 171, 185, 198, 203, 232, 237, 246, 265, 266, 274, 290, 300, 307, 320, 328, 353, 402, 415, 450, 458, 498, 519, 541, 561, 574, 837, 842, 867, 881, 920, 924, 941, 943], "highest_longitudinal_frequency_at_gamma_cm-1": 1020, "frequencies_at_zone_boundary_cm-1": {"q = (1/2, 0, 0)": [-58, 23, 69, 83, 115, 140, 147, 160, 164, 178, 198, 207, 210, 212, 231, 255, 268, 273, 278, 292, 295, 302, 330, 350, 359, 398, 440, 450, 453, 495, 514, 553, 562, 590, 839, 842, 867, 878, 921, 924, 981, 992], "q = (1/2, 0, 1/2)": [-46, -30, 71, 85, 89, 133, 146, 153, 183, 195, 204, 210, 216, 227, 252, 252, 263, 271, 273, 283, 298, 305, 317, 343, 365, 392, 415, 446, 457, 493, 538, 545, 564, 589, 839, 839, 870, 875, 924, 930, 955, 1000], "q = (0, 0, 1/2)": [30, 36, 85, 97, 107, 112, 113, 174, 174, 182, 186, 198, 210, 230, 243, 244, 259, 275, 291, 294, 307, 312, 332, 340, 362, 393, 426, 452, 452, 494, 534, 547, 574, 577, 840, 841, 871, 875, 924, 938, 947, 1001], "q = (0, 1/2, 0)": [65, 65, 84, 84, 119, 119, 157, 157, 168, 168, 210, 210, 223, 223, 252, 252, 268, 268, 285, 285, 300, 300, 324, 324, 399, 399, 431, 431, 500, 500, 529, 529, 561, 561, 836, 836, 907, 907, 929, 929, 944, 944], "q = (0, 1/2, 1/2)": [81, 81, 98, 98, 156, 156, 162, 162, 183, 183, 207, 207, 221, 221, 252, 252, 266, 266, 272, 272, 304, 304, 313, 313, 408, 408, 438, 438, 492, 492, 528, 528, 554, 554, 837, 837, 890, 890, 927, 927, 967, 967], "q = (1/2, 1/2, 0)": [97, 97, 121, 121, 135, 135, 151, 151, 163, 163, 203, 203, 222, 222, 228, 228, 272, 272, 281, 281, 318, 318, 326, 326, 394, 394, 434, 434, 485, 485, 533, 533, 562, 562, 838, 838, 896, 896, 925, 925, 964, 964], "q = (1/2, 1/2, 1/2)": [102, 102, 122, 122, 143, 143, 158, 158, 164, 164, 201, 201, 232, 232, 249, 249, 260, 260, 279, 279, 305, 305, 318, 318, 401, 401, 423, 423, 483, 483, 535, 535, 567, 567, 836, 836, 905, 905, 923, 923, 960, 960]}, "dispersion_cm-1": {"(ζ, 0, 0)": {"ζ = 0": [-47, 0, 0, 0, 78, 90, 137, 150, 168, 183, 185, 198, 203, 237, 242, 246, 266, 267, 274, 290, 307, 320, 328, 353, 402, 405, 415, 450, 465, 498, 519, 541, 574, 592, 837, 842, 867, 881, 920, 925, 943, 1016], "ζ = 1/4*": [-56, 28, 69, 72, 85, 101, 143, 162, 174, 179, 189, 202, 202, 226, 228, 254, 264, 272, 275, 296, 298, 308, 333, 356, 372, 400, 435, 451, 455, 497, 516, 553, 562, 593, 837, 842, 867, 880, 920, 925, 957, 1009], "ζ = 3/8*": [-58, 26, 72, 81, 99, 136, 146, 154, 173, 182, 188, 204, 216, 217, 225, 254, 266, 276, 277, 292, 298, 300, 332, 357, 358, 399, 439, 451, 453, 496, 515, 555, 560, 591, 838, 842, 867, 879, 921, 924, 971, 1000], "ζ = 1/2": [-58, 23, 69, 83, 115, 140, 147, 160, 164, 178, 198, 207, 210, 212, 231, 255, 268, 273, 278, 292, 295, 302, 330, 350, 359, 398, 440, 450, 453, 495, 514, 553, 562, 590, 839, 842, 867, 878, 921, 924, 981, 992]}, "(0, ζ, 0)": {"ζ = 0": [-47, 0, 0, 0, 78, 137, 150, 168, 168, 171, 185, 198, 227, 232, 237, 246, 265, 266, 290, 300, 307, 320, 320, 328, 375, 402, 415, 458, 488, 498, 519, 541, 561, 574, 837, 842, 881, 920, 924, 941, 943, 947], "ζ = 1/4*": [29, 38, 49, 72, 97, 144, 150, 153, 173, 179, 200, 203, 223, 228, 234, 242, 265, 265, 291, 300, 303, 309, 323, 325, 386, 403, 417, 450, 493, 501, 520, 539, 559, 569, 837, 839, 891, 917, 925, 937, 941, 947], "ζ = 1/2": [65, 65, 84, 84, 119, 119, 157, 157, 168, 168, 210, 210, 223, 223, 252, 252, 268, 268, 285, 285, 300, 300, 324, 324, 399, 399, 431, 431, 500, 500, 529, 529, 561, 561, 836, 836, 907, 907, 929, 929, 944, 944]}, "(0, 0, ζ)": {"ζ = 0": [-47, 0, 0, 0, 78, 90, 137, 150, 168, 177, 185, 198, 203, 236, 237, 246, 266, 274, 290, 297, 307, 320, 328, 353, 376, 402, 415, 450, 464, 498, 533, 541, 574, 582, 837, 842, 867, 881, 920, 941, 943, 1004], "ζ = 1/4*": [-31, 33, 56, 80, 94, 100, 127, 142, 175, 185, 186, 191, 207, 234, 241, 248, 265, 274, 292, 296, 305, 314, 328, 357, 361, 398, 420, 451, 459, 496, 534, 544, 575, 579, 838, 841, 869, 879, 922, 940, 944, 1002], "ζ = 1/2": [30, 36, 85, 97, 107, 112, 113, 174, 174, 182, 186, 198, 210, 230, 243, 244, 259, 275, 291, 294, 307, 312, 332, 340, 362, 393, 426, 452, 452, 494, 534, 547, 574, 577, 840, 841, 871, 875, 924, 938, 947, 1001]}}, "density_of_states": {"bin_width_cm-1": 100, "percent_of_modes": [7, 19, 22, 11, 11, 10, 0, 0, 9, 10, 0], "percent_imaginary": 0.8}, "mean_frequency_cm-1": null, "zero_point_energy_meV_per_atom": null, "vibrational_entropy_J_per_K_mol_atoms": null, "isochoric_heat_capacity_J_per_K_mol_atoms": null}, "ground_state": {"method": "r²SCAN", "program": "our DFT code", "energy_above_hull_meV_per_atom": 77, "magnetic_order": "none"}, "notes_on_the_results": {"notes": ["There are imaginary modes at 3 of the 8 wavevectors that were calculated. The lowest calculated mode is 58i cm⁻¹ at q = (1/2, 0, 0). It has 61% of its kinetic energy on Ca and 38% on O, and moves the atoms mostly along b. O moves furthest. So the crystal would distort at 0 K, unless zero-point motion prevents it. Heat can make such a structure stable, which harmonic phonons can't show.", "The sums over the modes don't count as values, since they need every mode to be real. With every imaginary mode, which is 0.8% of all, taken as a real one of the same size, the sums over the zone give a mean frequency of 404 cm⁻¹, a zero-point energy of 75.2 meV per atom, and at 298 K an entropy of 19.3 and a heat capacity of 18.0 J/(K·mol of atoms). The lowest gap in the spectrum runs from 502 to 514 cm⁻¹.", "The remaining notes are on the crystal's structure and ground state.", "The crystal lies 77 meV per atom above another structure of this formula, a measured one (COD 9014595) in space group Pnma."]}, "run_times": {"this_property": ["Our DFT code, r²SCAN single point, 110 runs: from 7 s (14 atoms, 48 k-points) to 33 s (28 atoms, 24 k-points) on 4 vCPUs, summing to 34 min.", "Our DFT code, r²SCAN DFPT permittivity and Born charges with their ground state (14 atoms, 48 k-points, further k-points of its own for the field's response): 19 s on 16 vCPUs (Intel Xeon).", "phonopy, phonon spectrum and thermal properties from given force constants (14 atoms): 10 s on 4 vCPUs (Intel Xeon).", "phonopy, phonon density of states from given force constants (14 atoms): 4 s on 4 vCPUs (Intel Xeon).", "phonopy, phonon dispersion from given force constants (14 atoms): 3 s on 4 vCPUs (Intel Xeon).", "Together these used 2.4 vCPU-hours."]}}